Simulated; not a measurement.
{"formula": "Sr2AuSb", "space_group": "Fm-3m", "property": "phonon spectrum", "method": {"name": "harmonic phonons by finite displacements in r²SCAN+rVV10", "program": "The DFT code for the forces and phonopy 4.13 for the interpolation, with our own scripts for the force constants and sums", "known_error": "In our tests of r²SCAN on insulators without moments, the highest optical frequency at Γ, without any longitudinal shift, was typically 1.3% from the measured one (91 crystals) and the entropy at 298 K 1.2% (62), with nine in ten within about 6 and 4%, but one soft polar mode was 30% too low."}, "notes": ["The force constants are from frozen waves at 8 distinct wavevectors, on a superlattice that is at least 22 Å across.", "The LO–TO splitting is from Born charges and ε∞ found by perturbation theory with r²SCAN.", "The optical frequencies at Γ are without the shift of the longitudinal modes.", "The sums over the modes are given whether or not the crystal survives to each temperature, and leave out anharmonicity and thermal expansion.", "An instability between the calculated wavevectors could be missed, as could a weak one to a uniform strain.", "The Debye temperature is that of a Debye spectrum with the same mean frequency, and can lie far from the usual one, which rests on the sound waves.", "The dispersion's lines are in the reciprocal axes of the conventional cell, and run from Γ up to the wave that doubles the primitive cell. A point with * is interpolated, which is least sure for the lowest branches, and can make a real mode imaginary. At ζ = 0 the longitudinal modes have their shift for that direction.", "The values leave out spin–orbit coupling.", "The remaining notes are on the crystal's structure and ground state.", "Without spin–orbit coupling, a narrow gap in r²SCAN+rVV10 of a compound of Sb, Te, Hg or Tl can be too wide as well as too narrow.", "With spin–orbit coupling a gap in r²SCAN+rVV10 is usually too narrow, so it needn't be nearer the real one than the gap without."], "structure": {"cell": {"a": 7.834}, "sites": [["Sr", "8c", 0.25, 0.25, 0.25], ["Au", "4a", 0, 0, 0], ["Sb", "4b", 0.5, 0.5, 0.5]], "relaxed_in": "r²SCAN+rVV10", "starting_structure": "a calculated one from the Materials Project"}, "values": {"has_imaginary_modes": false, "highest_frequency_cm-1": 155, "optical_frequencies_at_gamma_cm-1": [47, 47, 47, 117, 117, 117, 122, 122, 122], "highest_longitudinal_frequency_at_gamma_cm-1": 146, "frequencies_at_zone_boundary_cm-1": {"L": [33, 33, 38, 67, 67, 99, 99, 102, 103, 118, 130, 130], "X": [36, 36, 39, 57, 57, 70, 79, 79, 101, 139, 139, 155]}, "dispersion_cm-1": {"(ζ, 0, 0)": {"ζ = 0": [0, 0, 0, 47, 47, 48, 117, 117, 122, 122, 122, 146], "ζ = 1/4*": [17, 17, 30, 48, 48, 58, 107, 107, 116, 129, 129, 148], "ζ = 1/2": [31, 31, 36, 50, 50, 82, 94, 94, 100, 135, 135, 151], "ζ = 3/4*": [36, 36, 38, 54, 54, 80, 85, 85, 97, 138, 138, 153], "ζ = 1": [36, 36, 39, 57, 57, 70, 79, 79, 101, 139, 139, 155]}, "(ζ, ζ, 0)": {"ζ = 0": [0, 0, 0, 47, 47, 48, 117, 117, 122, 122, 122, 146], "ζ = 1/4*": [23, 26, 34, 49, 54, 63, 100, 116, 119, 123, 127, 144], "ζ = 1/2": [32, 35, 36, 56, 63, 81, 94, 102, 120, 123, 129, 133], "ζ = 3/4*": [35, 37, 38, 63, 65, 73, 84, 85, 111, 127, 136, 143], "ζ = 1": [36, 36, 39, 57, 57, 70, 79, 79, 101, 139, 139, 155]}, "(ζ, ζ, ζ)": {"ζ = 0": [0, 0, 0, 47, 47, 48, 117, 117, 122, 122, 122, 146], "ζ = 1/8*": [18, 18, 27, 49, 49, 51, 114, 114, 118, 124, 124, 145], "ζ = 1/4": [29, 29, 36, 55, 55, 68, 108, 108, 112, 128, 128, 138], "ζ = 3/8*": [32, 32, 37, 63, 63, 87, 102, 102, 109, 126, 130, 130], "ζ = 1/2": [33, 33, 38, 67, 67, 99, 99, 102, 103, 118, 130, 130]}}, "density_of_states": {"bin_width_cm-1": 10, "percent_of_modes": [0, 0, 2, 23, 1, 7, 10, 5, 9, 8, 5, 6, 9, 11, 4, 0]}, "mean_frequency_cm-1": 83, "mean_frequency_by_element_cm-1": {"Sr": 101, "Au": 36, "Sb": 94}, "debye_temperature_of_the_mean_frequency_K": 160, "widest_gap_cm-1": 8, "branch_groups": [{"branches": 3, "range_cm-1": [0, 39], "kinetic_energy_percent": {"Au": 94}}, {"branches": 9, "range_cm-1": [47, 155], "kinetic_energy_percent": {"Sr": 65, "Sb": 33}}], "zero_point_energy_meV_per_atom": 15.5, "vibrational_free_energy_meV_per_atom": {"50 K": 13, "100 K": 3, "200 K": -32, "298 K": -79, "600 K": -269, "1000 K": -581}, "vibrational_entropy_J_per_K_mol_atoms": {"50 K": 12.0, "100 K": 25.2, "200 K": 41.3, "298 K": 51.0, "600 K": 68.3, "1000 K": 81.0}, "isochoric_heat_capacity_J_per_K_mol_atoms": {"50 K": 15.8, "100 K": 21.8, "200 K": 24.1, "298 K": 24.5, "600 K": 24.8, "1000 K": 24.9}, "isochoric_specific_heat_at_298_K_J_per_g_K": 0.199, "mean_on_site_force_constant_N_per_m": {"Sr": 57, "Au": 16, "Sb": 71}, "rms_displacement_along_one_axis_at_298_K_Å": {"Sr": 0.112, "Au": 0.174, "Sb": 0.105}, "rms_displacement_along_one_axis_at_0_K_Å": {"Sr": 0.046, "Au": 0.049, "Sb": 0.041}}, "ground_state": {"method": "r²SCAN+rVV10", "program": "dft", "energy_above_hull_meV_per_atom": 16, "magnetic_order": "none"}, "notes_on_the_results": {"notes": ["The zone's boundary is listed only where a wave doubles the cell. The softest mode there has 98% of its kinetic energy on Au, and moves the atoms mostly across the wavevector. Au moves furthest."]}, "run_times": {"this_property": ["r²SCAN+rVV10 single point (4 atoms, 8×8×8 k-mesh): 7 s on 4 vCPUs (AMD EPYC).", "r²SCAN+rVV10 single point, 17 runs: from 13 s (4 atoms, 8×8×8 k-mesh) to 45 s (16 atoms, 128 k-points) on 16 vCPUs (AMD EPYC), summing to 8.8 min.", "r²SCAN DFPT permittivity and Born charges with their ground state (4 atoms, 6×6×6 k-mesh, 13×13×13 k-mesh for the density and further k-points of its own for the field's response): 84 s on 4 vCPUs (AMD EPYC).", "phonopy, phonon spectrum and thermal properties from given force constants (4 atoms): 1 s on 4 vCPUs (AMD EPYC).", "phonopy, phonon density of states from given force constants (4 atoms): 3 s on 4 vCPUs (AMD EPYC).", "phonopy, phonon dispersion from given force constants (4 atoms): 2 s on 4 vCPUs (AMD EPYC).", "Together these used 2.5 vCPU-hours."]}}